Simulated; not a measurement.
{"formula": "MoMnCo4", "space_group": "F-43m", "property": "electric field gradients and quadrupole couplings", "method": {"name": "r²SCAN", "program": "dft", "known_error": "In our tests on 74 crystals, none a known magnet or with a U, 83 quadrupole couplings lay typically 10% from the measured ones, but small ones can be far off, and in four salts with nearly degenerate d orbitals Fe's Mössbauer splittings were mostly 1.6 to 3 times too large."}, "notes": ["The gradients are for atoms at rest. Vzz is the tensor's principal value of largest size. A coupling is the size of eQVzz/h, for the isotope's tabulated quadrupole moment Q (Stone, IAEA, INDC(NDS)-0833, 2021).", "The gradients are those of the magnetic state, whose order, uneven filling of the orbitals or slight distortion can give a site a gradient or an asymmetry that the structure's symmetry forbids. Where it makes a site's atoms differ, the largest is given. An NQR line leaves out the hyperfine field of that order, which would split it.", "The remaining notes are on the crystal's structure and ground state.", "r²SCAN puts the magnetic metals Cr, Fe and Co too low in energy beside many of their compounds, so one that has been made can seem unstable, most of all where that element is among its competing phases.", "r²SCAN can give a metal moments that are too large, or that the real one lacks, and can choose the wrong order."], "structure": {"cell": {"a": 6.613}, "sites": [["Mo", "4a", 0, 0, 0], ["Mn", "4c", 0.25, 0.25, 0.25], ["Co", "16e", 0.6239, 0.6239, 0.6239]], "relaxed_in": "r²SCAN", "starting_structure": "a calculated one from the Alexandria database"}, "values": {"sites": {"Mo": {"Vzz_1e21_V_per_m2": 0.0}, "Mn": {"Vzz_1e21_V_per_m2": 0.0}, "Co": {"Vzz_1e21_V_per_m2": -5.36, "asymmetry": 0.0, "Vzz_axis": "along ⟨111⟩", "isotope": "59Co", "quadrupole_coupling_size_MHz": 54.4, "highest_NQR_line_MHz": 11.7}}}, "ground_state": {"method": "r²SCAN", "program": "dft", "energy_above_hull_meV_per_atom": 130, "magnetic_order": "ferrimagnetic"}, "notes_on_the_results": {"notes": ["Among the atoms of Co, Vzz lies along 4 different directions.", "By Löwdin's projections, Co's d orbitals hold 7.76 electrons, and dxy + dx²−y² − (dxz + dyz)/2 − dz² is −0.04, with z along the axis of Vzz. These counts move charge from anions to cations, so they compare only between sites with like neighbours, and to about 0.03 electron. A positive imbalance makes Vzz more positive, but uneven p orbitals, which aren't counted, often outweigh it."]}, "run_times": {"this_property": ["r²SCAN single point with electric field gradients (6 atoms, 5,488 k-points, spin-polarised): 77 s on 16 vCPUs (Intel Xeon).", "r²SCAN single point with electric field gradients (6 atoms, 14×14×14 k-mesh, spin-polarised): 2.0 min on 4 vCPUs (Intel Xeon).", "r²SCAN single point (6 atoms, 11×11×11 k-mesh, spin-polarised): 49 s on 4 vCPUs (Intel Xeon).", "Together these used 32 vCPU-minutes."]}}